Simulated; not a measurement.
{"film": "amorphous Ge₂As₃Se₅", "guest": "Hf", "method": "Plane-wave PAW DFT in our DFT code, at Γ, in fixed periodic cells with one added atom of the guest. Many starts were proposed by a learned potential, and r²SCAN found every structure here, with a cutoff of 330 eV, coarse grids and a held total spin. Energies are single points at those structures, with a free spin and the program's search for lower electronic states, in r²SCAN, r²SCAN+rVV10 and PBEsol at 570 eV, and in HSE06 and DD-PBE0 at 510 eV. (The cutoffs are smooth, and the program's warnings quote their upper ends, 10% higher.) Another method may prefer another site, spin or path than r²SCAN's. DD-PBE0 is PBE0 with 1/ε∞ of exact exchange, here 0.14. A full shell with a wide gap was tested for a magnetic state only in r²SCAN. There is no spin–orbit coupling, and no thermal or zero-point term. A cell's highest filled and lowest empty Kohn–Sham levels are given where they lie at the guest, shifted for its images, which can put them outside the gap.", "cells": "The film is modelled by 6 periodic cells, with no surface, which were chosen from 10 for a low energy and a wide gap. First a learned NEP potential quenched them from the melt at a median rate of about 0.5 K/ps under 0.3 GPa, and the learned PET-MAD-S 1.6 annealed those. r²SCAN, in an earlier build of our DFT code, then aged each by keeping whichever of over 100 local disturbances lowered it, and r²SCAN+rVV10 relaxed it to zero stress. This record uses 2 of them.", "check_against_measurements": "We found no measured energy of solution or charge level to check these against. In As₂Se₃, cells with Cu, Ag or Au are stablest at −1 at mid-gap, while tracers of all three drift as about +1 in the real glass. In HSE06, +1 lies under 0.1 eV higher (4% of the gap or less). The guest's Bader charge is nearly the same at both, so the glass holds the two further electrons. Ten ions' bonds in silica, two silicate glasses and As₂Se₃ were a mean of 3.7% from those in X-ray absorption, and mostly too long, which missed our mark of 3%. The measured ions have compensating charges nearby, which these lack, and six are in a glass of another composition.", "known_errors": "Cells scatter by a median 0.14 eV, and in 10 trials another seed's first search moved the stablest energy by a mean of 0.15 eV (each about 6% of a typical one), and at worst by 0.65 eV. In cells four times as large, 9 energies at charge +1 moved by a mean of 0.02 eV (about 1%), 16 at +2 by 0.10 eV (2%), and 10 at higher charges by 0.25 eV (5%), and at worst by 0.53 eV. About a tenth of charged sites have a potential that is centred away from the guest, and can be further off. VASP's r²SCAN, at the same structures, differed from 21 energies of solution by a mean of 0.04 eV (1.5%). A search twice as hard found a site over 0.1 eV lower for 16 of 81 charges, and ended that much higher for 3. Real films have rarer and deeper sites, and other defects, than a few small cells do, and their density may differ.", "film_alone": {"atoms_in_a_cell": {"As": 30, "Ge": 20, "Se": 50}, "density_g_per_cm3": 4.48, "r²SCAN_permittivity_at_Γ_as_a_median_of_three_cells": {"static": 9.21, "optical": 6.99}, "gap_at_Γ_eV": {"r²SCAN": 1.32, "r²SCAN+rVV10": 1.31, "PBEsol": 1.06, "HSE06": 1.78, "DD-PBE0": 1.85}, "flaws_summed_over_these_cells": {"As with 4 bonds": 1, "Ge with 3 bonds": 2, "Ge with 2 bonds": 2, "Se with 3 bonds": 3, "Se with 1 bonds": 2}}, "definitions": "An energy of solution is that of moving one atom from its own crystal (hcp Hf, relaxed in each semilocal method on a dense mesh), or from the vacuum, to the lowest site found in a cell. Any electrons go to or from the middle of that method's gap. A real contact sets another Fermi level, and each eV higher adds the charge × 1 eV, so a negative energy needn't mean that the metal dissolves. A charge is the whole cell's, and needn't be the guest's oxidation state. Its images are corrected by Kumagai and Oba's scheme. Charges from 0 to +4 were tried. A learned potential relaxed over 100 starts in a cell, in its voids and its bonds, and at each charge r²SCAN relaxed the lowest few and some others. The guest replaces no atom, so a slow reaction with the film could end lower. A charge has values only if r²SCAN leaves no loose electron, hole or spin in the film in at least half of the cells, though the film's own bonds may take up or give a pair of electrons. A level under 0 or over the gap lies in a band. Two of the film's atoms count as bonded up to 0.33 Å over their covalent radii's sum, unless both are Si, Ge, B or P and they share two or more N, O or C neighbours. A bond is listed as broken or made only if their distance also changes by over 0.5 Å, and a metal's contacts with metals, Si or Ge aren't listed.", "stablest_charge_at_mid-gap": {"r²SCAN": "0", "r²SCAN+rVV10": "0", "PBEsol": "0", "HSE06": "0", "DD-PBE0": "0"}, "its_mean_energy_of_solution_eV": {"from_its_crystal": {"r²SCAN": -3.01, "r²SCAN+rVV10": -3.1, "PBEsol": -2.72}, "from_the_free_atom": {"r²SCAN": -9.37, "r²SCAN+rVV10": -9.78, "PBEsol": -9.78, "HSE06": -9.04, "DD-PBE0": -8.99}}, "references'_moments_μB": {"the_free_atom": 2.0}, "mean_charge_levels_over_the_valence_edge_eV": {"r²SCAN": {"+4/+2": -0.48, "+2/+1": 0.0, "+1/0": 0.08}, "r²SCAN+rVV10": {"+4/+2": -0.49, "+2/+1": 0.0, "+1/0": 0.08}, "PBEsol": {"+4/+2": -0.54, "+2/0": 0.13}, "HSE06": {"+4/+2": -0.24, "+2/0": 0.34}, "DD-PBE0": {"+4/+2": -0.21, "+2/0": 0.41}}, "methods_agree_on": {"the_stablest_charge": true, "the_sign_from_its_crystal": true, "the_sign_from_the_free_atom": true}, "by_charge": {"0": {"mean_from_its_crystal_eV": {"r²SCAN": -3.01, "r²SCAN+rVV10": -3.1, "PBEsol": -2.72}, "mean_from_the_free_atom_eV": {"r²SCAN": -9.37, "r²SCAN+rVV10": -9.78, "PBEsol": -9.78, "HSE06": -9.04, "DD-PBE0": -8.99}, "r²SCAN_lowest_sites": {"cell 1": {"from_its_crystal_eV": -2.99, "film's_bonds_changed": {"broken": {"As–Se": 2, "Ge–Se": 2}, "made": {"As–Ge": 1, "Ge–Se": 1}}, "neighbours_Å": "Se 2.56, Se 2.57, Se 2.65, Se 2.66, As 2.81, Se 3.10, Ge 3.14", "guest's_Bader_charge_e": 2.02, "cell's_moment_μB": 0, "atoms_within_3.6_Å_of_the_guest_xyz": "Se -1.77 1.84 -0.19; Se 0.90 0.34 -2.38; Se -1.49 -2.11 -0.58; Se 1.70 -1.67 1.20; As 2.23 1.57 0.67; Se -0.78 -0.27 2.99; Ge -1.03 1.72 -2.42; Ge -0.26 -2.97 1.18"}, "cell 2": {"from_its_crystal_eV": -3.03, "film's_bonds_changed": {"broken": {"As–Se": 2, "Ge–Se": 2, "Se–Se": 1}, "made": {"As–Se": 2, "Ge–Se": 1}}, "neighbours_Å": "Se 2.61, Se 2.66, Ge 2.74, Se 2.76, Se 2.81, Se 2.85, Se 2.98", "guest's_Bader_charge_e": 1.99, "cell's_moment_μB": 0, "atoms_within_3.6_Å_of_the_guest_xyz": "Se 1.02 2.40 -0.16; Se -0.46 0.88 2.47; Ge -2.53 -0.94 0.48; Se 1.73 -1.63 1.40; Se 1.51 -0.85 -2.21; Se -1.55 1.02 -2.17; Se -1.10 -2.70 -0.61"}}}, "+1": {"mean_from_its_crystal_eV": {"r²SCAN": -2.43, "r²SCAN+rVV10": -2.53, "PBEsol": -2.25}, "mean_from_the_free_atom_eV": {"r²SCAN": -8.79, "r²SCAN+rVV10": -9.21, "PBEsol": -9.31, "HSE06": -8.44, "DD-PBE0": -8.46}, "r²SCAN_lowest_sites": {"cell 1": {"from_its_crystal_eV": -2.54, "charge_correction_in_that_eV": 0.13, "film's_bonds_changed": {"broken": {"As–Se": 2, "Ge–Se": 2}, "made": {"As–Ge": 1, "Ge–Se": 1}}, "neighbours_Å": "Se 2.57, Se 2.57, Se 2.59, Se 2.62, As 2.94, Se 3.10, Ge 3.13, Ge 3.15", "guest's_Bader_charge_e": 2.01, "cell's_moment_μB": 1.0, "guest's_Hirshfeld_moment_μB": 0.05, "atoms_within_3.6_Å_of_the_guest_xyz": "Se 0.93 0.40 -2.36; Se -1.65 1.97 -0.13; Se -1.56 -1.98 -0.56; Se 1.69 -1.58 1.21; As 2.18 1.85 0.68; Se -0.78 -0.17 2.99; Ge -0.31 -2.87 1.20; Ge -0.97 1.81 -2.39"}, "cell 2": {"from_its_crystal_eV": -2.32, "charge_correction_in_that_eV": 0.15, "film's_bonds_changed": {"broken": {"As–As": 1, "As–Se": 1, "Ge–Se": 3}, "made": {"As–Se": 1}}, "neighbours_Å": "Se 2.50, Se 2.53, Se 2.66, Se 2.70, Se 2.80", "guest's_Bader_charge_e": 2.01, "cell's_moment_μB": 1.0, "atoms_within_3.6_Å_of_the_guest_xyz": "Se 1.49 0.28 1.99; Se -1.32 2.16 -0.04; Se -1.41 -1.87 1.26; Se 2.29 0.78 -1.19; Se 0.28 -2.36 -1.48; Ge 0.75 -1.91 2.85; As -0.43 2.88 2.11"}}}, "+2": {"mean_from_its_crystal_eV": {"r²SCAN": -1.77, "r²SCAN+rVV10": -1.87, "PBEsol": -1.92}, "mean_from_the_free_atom_eV": {"r²SCAN": -8.14, "r²SCAN+rVV10": -8.56, "PBEsol": -8.99, "HSE06": -7.93, "DD-PBE0": -7.96}, "r²SCAN_lowest_sites": {"cell 1": {"from_its_crystal_eV": -1.85, "charge_correction_in_that_eV": 0.51, "film's_bonds_changed": {"broken": {"As–Se": 1, "Ge–Se": 2}, "made": {"As–Se": 2}}, "neighbours_Å": "Se 2.54, Se 2.57, Se 2.60, Se 2.66, Se 2.70", "guest's_Bader_charge_e": 2.05, "cell's_moment_μB": 0, "atoms_within_3.6_Å_of_the_guest_xyz": "Se 1.99 1.52 0.42; Se -1.57 -0.09 2.03; Se -1.05 -1.36 -1.95; Se 1.81 -1.92 0.31; Se -1.34 2.11 -1.03; Ge -2.12 2.04 1.24; Ge 0.50 -2.97 -1.33; Ge 0.60 3.48 0.08"}, "cell 2": {"from_its_crystal_eV": -1.7, "charge_correction_in_that_eV": 0.54, "film's_bonds_changed": {"broken": {"As–As": 1, "As–Se": 1, "Ge–Se": 2}, "made": {"As–Se": 2, "As–Ge": 1, "Ge–Se": 1}}, "neighbours_Å": "Se 2.49, Se 2.76, Se 2.78, Se 2.81, Se 2.90, As 2.91, Ge 2.93, As 3.30", "guest's_Bader_charge_e": 1.93, "cell's_moment_μB": 0, "atoms_within_3.6_Å_of_the_guest_xyz": "Se -0.90 2.32 -0.04; Se 0.44 -1.26 2.42; Se -2.04 -1.80 0.56; Se 1.25 -2.38 -0.80; Se 1.53 1.13 -2.18; As -1.40 -0.66 -2.47; Ge 2.63 1.02 0.81; As -1.83 -0.55 2.69; As -1.55 2.02 2.24"}}}, "+4": {"mean_from_its_crystal_eV": {"r²SCAN": 0.51, "r²SCAN+rVV10": 0.41, "PBEsol": 0.22}, "mean_from_the_free_atom_eV": {"r²SCAN": -5.85, "r²SCAN+rVV10": -6.28, "PBEsol": -6.84, "HSE06": -5.67, "DD-PBE0": -5.69}, "r²SCAN_lowest_sites": {"cell 1": {"from_its_crystal_eV": 0.36, "charge_correction_in_that_eV": 1.93, "film's_bonds_changed": {"broken": {"Ge–Se": 3}, "made": {"As–Se": 1, "Ge–Se": 2}}, "neighbours_Å": "Se 2.62, Se 2.63, Se 2.70, Se 2.84, Se 2.85, Se 2.87, Se 3.00", "guest's_Bader_charge_e": 2.03, "cell's_moment_μB": 0, "atoms_within_3.6_Å_of_the_guest_xyz": "Se -1.10 0.23 2.37; Se 2.34 0.35 1.16; Se 0.26 2.68 0.03; Se -1.73 1.60 -1.59; Se 0.43 -1.26 -2.52; Se -2.47 -1.44 0.22; Se 0.90 -2.80 0.57"}, "cell 2": {"from_its_crystal_eV": 0.66, "charge_correction_in_that_eV": 2.15, "film's_bonds_changed": {"broken": {"As–As": 1, "Ge–Se": 2}, "made": {"As–Se": 1, "As–Ge": 1, "Ge–Se": 1}}, "neighbours_Å": "Se 2.48, Se 2.74, Se 2.80, Se 2.83, Ge 2.89, As 2.90, Se 2.98", "guest's_Bader_charge_e": 1.95, "cell's_moment_μB": 0, "atoms_within_3.6_Å_of_the_guest_xyz": "Se -0.98 2.27 -0.02; Se -1.94 -1.74 0.86; Se 1.37 1.03 -2.22; Se 1.13 -2.48 -0.76; Ge 2.65 0.95 0.63; As -1.50 -0.77 -2.36; Se 0.41 -0.63 2.89; As -1.98 -0.36 2.93"}}}}, "charges_with_no_value": {"+3": "In r²SCAN a hole lies in the film, or in a new bond between its anions, in most or all of the cells."}, "doubts": ["Some of these results are doubtful; see the notes after them."], "notes_on_the_results": {"doubts": ["No lower charge than the stablest was tried.", "At charge 0 in cell 1, the guest binds to or undoes a flaw of the cell's own (Se with 1 bonds), which may hold some of the charge, and may be rarer in a real film.", "At charge 0 in cell 2, the guest binds to or undoes a flaw of the cell's own (Se with 1 bonds, Se with 3 bonds), which may hold some of the charge, and may be rarer in a real film.", "At charge +1 in cell 1, the guest binds to or undoes a flaw of the cell's own (Ge with 2 bonds, Se with 1 bonds), which may hold some of the charge, and may be rarer in a real film.", "At charge +1 in cell 2, in r²SCAN, r²SCAN+rVV10, PBEsol and HSE06, a hole lies in the film, or in a new bond between its anions.", "At charge +1 in cell 2, in DD-PBE0, much of the spin lies in the film, away from the guest.", "At charge +1 in cell 2, the guest binds to or undoes a flaw of the cell's own (Se with 1 bonds, Se with 3 bonds), which may hold some of the charge, and may be rarer in a real film.", "At charge +2 in cell 1, the guest binds to or undoes a flaw of the cell's own (As with 4 bonds, Se with 1 bonds), which may hold some of the charge, and may be rarer in a real film.", "At charge +2 in cell 2, the guest binds to or undoes a flaw of the cell's own (Ge with 3 bonds, Se with 1 bonds, Se with 3 bonds), which may hold some of the charge, and may be rarer in a real film.", "At charge +4 in cell 1, the guest binds to or undoes a flaw of the cell's own (Ge with 2 bonds, Se with 1 bonds, Se with 3 bonds), which may hold some of the charge, and may be rarer in a real film.", "At charge +4 in cell 2, the guest binds to or undoes a flaw of the cell's own (Ge with 3 bonds, Se with 1 bonds, Se with 3 bonds), which may hold some of the charge, and may be rarer in a real film."]}, "run_times": ["the guest's starting places, by geometry alone, 2 runs: 8 to 9 s each on 4 vCPUs (AMD EPYC 9755).", "relaxations with a learned potential, and not DFT, 20 runs (101 atoms): 3 to 21 s each on one shared H100.", "relaxations at each charge, in r²SCAN at the searches' cutoff, in our DFT code, 2 runs (101 atoms): 255 to 290 s each on one H100.", "single points in r²SCAN, then r²SCAN+rVV10, then PBEsol, with the search for lower states, in our DFT code, 10 runs (100 to 101 atoms): 223 to 940 s each on 8 vCPUs (AMD EPYC, AMD EPYC 9755, Intel Xeon).", "single points in HSE06, then DD-PBE0, with the search for lower states, in our DFT code, 2 runs (100 atoms): 1,172 to 3,849 s each on 16 vCPUs (AMD EPYC, Intel Xeon).", "single points in HSE06, then DD-PBE0, with the search for lower states, in our DFT code, 8 runs (101 atoms): 40 to 53 s each on one H100.", "relaxations of the film with the guest taken out, in r²SCAN at the searches' cutoff, in our DFT code, 2 runs (100 atoms): 1,548 to 2,171 s each on 4 vCPUs (AMD EPYC 9755).", "single points in r²SCAN, with the search for lower states, in our DFT code, 2 runs (100 atoms): 505 to 534 s each on 8 vCPUs (AMD EPYC 9755).", "relaxations at each charge, in r²SCAN at the searches' cutoff, in our DFT code (101 atoms): 3,148 s on 4 vCPUs (AMD EPYC 9755).", "the free atom in r²SCAN, in our DFT code (1 atoms): 132 s on 8 vCPUs (AMD EPYC).", "the free atom in r²SCAN+rVV10, in our DFT code (1 atoms): 177 s on 8 vCPUs (AMD EPYC).", "the free atom in PBEsol, in our DFT code (1 atoms): 54 s on 8 vCPUs (AMD EPYC).", "the free atom in HSE06, in our DFT code (1 atoms): 108 s on 8 vCPUs (AMD EPYC).", "the free atom in DD-PBE0, in our DFT code (1 atoms): 180 s on 8 vCPUs (AMD EPYC 9755).", "the guest's own crystal, relaxed in r²SCAN, in our DFT code (2 atoms): 23 s on 8 vCPUs (AMD EPYC).", "the guest's own crystal, relaxed in r²SCAN+rVV10, in our DFT code (2 atoms): 26 s on 8 vCPUs (AMD EPYC).", "the guest's own crystal, relaxed in PBEsol, in our DFT code (2 atoms): 13 s on 8 vCPUs (AMD EPYC)."]}